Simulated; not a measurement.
{"formula": "MnGa2S4", "space_group": "I-4", "property": "surface energy and band edges", "of": {"face": "(1 1 0)", "terminations": ["MnGaS2, with GaS at 1.89 Å beneath it as cut", "GaS2, with MnGaS2 at 1.93 Å beneath it as cut"]}, "method": {"name": "r²SCAN on a slab", "program": "dft"}, "notes": ["The cut breaks 5.0 Ga–S (2.28 to 2.29 Å) and 2.5 Mn–S (2.42 Å) bonds per nm², for the two new faces together.", "The slab's two sides differ, so its energy and stress are their means, and any pair of numbers is in the order of the terminations.", "The slab is bare and stoichiometric. A learned potential (PET-OMat) chose its cut.", "The remaining notes are on the crystal's structure and ground state.", "r²SCAN can choose the wrong magnetic order, or give one to a crystal that really has none."], "caution": "Some of these results are doubtful; see the notes after them.", "structure": {"cell": {"a": 5.457, "c": 10.281}, "sites": [["Mn", "2a", 0, 0, 0], ["Ga", "2b", 0, 0, 0.5], ["Ga", "2c", 0, 0.5, 0.25], ["S", "8g", 0.2394, 0.24, 0.369]], "relaxed_in": "r²SCAN", "starting_structure": "a calculated one from the Materials Project", "slab": {"atoms": 70, "thickness_A": 19.3, "surface_cell": {"a": 6.43, "b": 12.67, "gamma": 77.0}}}, "values": {"mean_surface_energy_J_per_m2": null, "ionisation_energy_eV": null, "electron_affinity_eV": null}, "ground_state": {"method": "r²SCAN", "program": "dft", "energy_above_hull_meV_per_atom": 0, "magnetic_order": "antiferromagnetic"}, "notes_on_the_results": {"notes": ["As cut, the slab has an electric field inside, from a polar cut or from charge that passes between its sides, and it wasn't relaxed. Another termination of this face needn't have one. Such a field tilts a slab's levels, and makes its energy depend on its thickness. So its figures are unreliable, and none is given as a value.", "The remaining notes are on the crystal's structure and ground state.", "Without a U, the gap in r²SCAN of a compound with moments on an open d shell can be several times too narrow."], "on_the_method": {"known_error": "None applies, since it gives no value."}}, "run_times": {"this_property": ["The learned potential PET-OMat, first guess at the structure, which DFT may not use (14 atoms): 12 s on 4 vCPUs (AMD EPYC).", "The learned potential PET-OMat, screening and relaxations of candidate slabs, 6 runs (at most 96 atoms): from 47 s (1 face) to 3.4 min (13 faces) on 16 vCPUs, summing to 10 min.", "r²SCAN single point, 26 runs (spin-polarised): from 9 s (14 atoms, 48 k-points) to 5.4 min (140 atoms, 4 k-points, cell with vacuum) on 16 vCPUs (AMD EPYC), summing to 42 min.", "r²SCAN single point, 4 runs (spin-polarised, cell with vacuum): from 3.5 min (70 atoms, 45 k-points) to 20 min (140 atoms, 30 k-points) on 32 vCPUs, summing to 34 min.", "r²SCAN single point (14 atoms, 36 k-points, spin-polarised): 20 s on 4 vCPUs (AMD EPYC 9R45).", "r²SCAN relaxation in a fixed cell, 4 runs (4 k-points, spin-polarised, cell with vacuum): from 84 s (56 atoms, 5 steps) to 5.1 min (126 atoms, 5 steps) on 16 vCPUs (AMD EPYC), summing to 11 min.", "r²SCAN single point with band energies, 2 runs (4 k-points, bands at 14 k-points, spin-polarised, cell with vacuum): 5.1 min (84 atoms) and 10 min (126 atoms) on 16 vCPUs (AMD EPYC).", "r²SCAN single point with band energies (14 atoms, 24 k-points, bands at 1 k-point, spin-polarised): 16 s on 4 vCPUs (AMD EPYC).", "HSE06 single point with band energies (14 atoms, 24 k-points, bands at 3 k-points, spin-polarised): 67 s on 16 vCPUs (AMD EPYC).", "HSE06 single point, 2 runs (spin-polarised, cell with vacuum): 48 min (84 atoms, 2 k-points) and 70 min (56 atoms, 4 k-points) on 32 vCPUs.", "Together these used 102 vCPU-hours.", "These runs were for 8 cuts of its faces together."]}}